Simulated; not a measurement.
{"formula": "BaLaAl4", "space_group": "F-43m", "property": "relaxed structure and formation energy", "method": {"name": "r²SCAN", "program": "dft", "known_error": "On alloys and other crystals with few anions or none in our tests, it missed measured formation enthalpies by 0.05 eV per atom and volumes by 1.5% on average. Its competing phases and elements may have used any of our builds. Put on one zero, their energies agreed within 0.13 meV per atom in nine of ten, but about one magnetic run in fifty ended in another state."}, "notes": ["A learned potential took the relaxation's first steps, and DFT finished it. No distortion of lower symmetry was looked for, except any that an order of spins or orbitals brings, so the crystal may be unstable against one.", "The hull is built from a list of measured and predicted phases of these elements, in the same method. Most of those were relaxed by a learned potential and then loosely by DFT, which in a few left the potential's cell as it was.", "The states at the Fermi level are averaged over about 0.1 eV.", "The formation energy is relative to bcc Ba, double hcp La and fcc Al.", "Our list of phases has no other structure of this formula, so none was compared."], "structure": {"cell": {"a": 8.289}, "sites": [["Ba", "4a", 0, 0, 0], ["La", "4c", 0.25, 0.25, 0.25], ["Al", "16e", 0.6244, 0.6244, 0.6244]], "relaxed_in": "r²SCAN", "before_relaxation": {"source": "a calculated one from the Alexandria database", "space_group": "F-43m", "cell": {"a": 8.309}, "sites": [["Ba", "4a", 0, 0, 0], ["La", "4c", 0.25, 0.25, 0.25], ["Al", "16e", 0.6242, 0.6242, 0.6242]]}}, "values": {"formation_energy_eV_per_atom": -0.364, "energy_above_hull_meV_per_atom": 56, "cohesive_energy_eV_per_atom": 3.75, "band_gap_eV": 0.0, "states_at_fermi_level_per_eV_per_atom": 0.45, "unenhanced_sommerfeld_coefficient_mJ_per_K2_per_mol_of_atoms": 1.07, "density_g_per_cm3": 4.48, "volume_Å3_per_atom": 23.73, "magnetic_order": "none", "dimensions_of_bonding": 3, "is_polar": false, "nearest_neighbours_Å": {"Al–Al": 2.92, "La–Al": 3.43, "Ba–Al": 3.44}, "neighbours": {"Ba": "12 Al at 3.44 Å and 4 La at 3.59 Å", "La": "12 Al at 3.43 Å and 4 Ba at 3.59 Å", "Al": "6 Al (3 at 2.92 and 3 at 2.95 Å), 3 La at 3.43 Å and 3 Ba at 3.44 Å [icosahedron]"}, "lowest_mixture_of_other_formulas": [{"formula": "Ba7Al10", "space_group": "R-3m", "share_of_atoms": 0.405, "formation_energy_eV_per_atom": -0.299, "structure_is_from": "the Materials Project"}, {"formula": "LaAl3", "space_group": "P6_3/mmc", "share_of_atoms": 0.381, "formation_energy_eV_per_atom": -0.481, "structure_is_from": "the Materials Project"}, {"formula": "LaAl2", "space_group": "Fd-3m", "share_of_atoms": 0.214, "formation_energy_eV_per_atom": -0.541, "structure_is_from": "the Materials Project"}], "energy_above_that_mixture_meV_per_atom": 56}, "notes_on_the_results": {"notes": ["No lower state came from starting with parallel or opposed spins."]}, "run_times": {"relaxation_and_ground_state": ["The learned potential PET-MAD, first guess at the structure, which DFT may not use (6 atoms): 11 s on 4 vCPUs (AMD EPYC).", "r²SCAN single point, 7 runs: from 4 s (6 atoms, 6×6×6 k-mesh, light settings) to 10 s (12 atoms, 108 k-points, spin-polarised, light settings) on 4 vCPUs (AMD EPYC), summing to 49 s.", "r²SCAN relaxation (6 atoms, 7×7×7 k-mesh, 5 steps): 9 s on 4 vCPUs (AMD EPYC).", "r²SCAN single point with band energies (6 atoms, 7×7×7 k-mesh, bands at 68 k-points): 8 s on 4 vCPUs (AMD EPYC).", "Together these used 5.1 vCPU-minutes."]}}